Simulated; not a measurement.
{"series": "on α-cristobalite SiO₂(101) with 4.9 single silanols per nm²: a precursor of Si binds at O–H and loses Cl as HCl", "what_changes": "the rest of the precursor", "about": "These values are gathered from the members' own records, and the series may have further members that aren't given here. A pair of members is compared in the methods that have both. The methods disagree on it if two put it in opposite orders, each by more than any stated margin, and it's otherwise too close to tell if one is within that margin. Signs are counted likewise. A percentage is null where the mean size is within the margin. Agreement between methods doesn't show that they're right.", "quantities": [{"quantity": "the barrier from the lowest earlier minimum on the surface to the saddle, in eV", "methods_and_checks": ["Plane-wave PAW DFT on slabs in VASP 6.6.1, with no zero-point terms. A learned potential proposed the structures, r²SCAN+rVV10 converged them, and any other method is a single point on those. This sort of step missed our check against measurements. Against 4 measured apparent activation energies, of silanes with silica's OH and of water with Al–CH₃, with zero-point terms added, r²SCAN+rVV10 was off by 0.27 eV on average (31% of their mean size), and too low in 2. On the same structures the error was 0.26 eV (30%) in HSE06-D3(BJ), 0.28 eV (33%) in rev-vdW-DF2, 0.48 eV (56%) in RPBE. Of 5 differences over 0.3 eV between those cases, r²SCAN+rVV10 had the right sign in 3, and was off by 0.45 eV (55%) on average. One reference was measured in supercritical CO₂, and one is our slope through two measured rates. No barrier of a metal precursor, or on a nitride, was checked. As a rough test of energies, one molecule's ligand exchanges in r²SCAN+rVV10 released this share of a whole cycle's measured heat, which includes the film's condensation: 72% for Al₂O₃. These checks, and any counts of repeated searches, are from calculations in our DFT code, another code. On our DFT code's structures for 81 cases, VASP's barriers and energies differed from that code's by a mean 0.016 eV in r²SCAN+rVV10 (1.4% of their mean size), by 0.009 eV or less in HSE06-D3(BJ) and RPBE (under 1%), and by 0.031 eV in rev-vdW-DF2 (3%). In the 38 quickest of 64 cases that were repeated whole, r²SCAN+rVV10's values differed by a median 0.013 eV (1%). But three of those searches ended with another path or site, and had values up to fourfold, or 1.5 eV, apart. RPBE has no dispersion term, so can put a state that dispersion binds, as it does a large adsorbed molecule, far too high. The methods' agreement is therefore also counted without it. A value “on a cluster” is a hybrid's on the slab, corrected to the named method on a cluster that is cut from it, and so isn't independent of that hybrid's."], "members": [{"member": "SiH₃Cl", "r²SCAN+rVV10": 0.77, "CCSD(T) on a cluster": 0.87, "HSE06-D3(BJ)": 0.82, "rev-vdW-DF2": 0.79, "RPBE": 0.99, "ωB97M-V on a cluster": 0.8}, {"member": "SiMeCl₃", "r²SCAN+rVV10": 0.83, "CCSD(T) on a cluster": 0.93, "HSE06-D3(BJ)": 0.87, "rev-vdW-DF2": 0.81, "RPBE": 1.15, "ωB97M-V on a cluster": 0.84}, {"member": "SiMe₂Cl₂", "r²SCAN+rVV10": 0.89, "CCSD(T) on a cluster": 0.98, "HSE06-D3(BJ)": 0.96, "rev-vdW-DF2": 0.87, "RPBE": 1.12, "ωB97M-V on a cluster": 0.91}], "agreement": {"margin": 0.03, "all methods but CCSD(T) on a cluster and RPBE and ωB97M-V on a cluster": {"on_each_member's_sign": {"agree": 3, "disagree": 0}, "on_each_pair's_order": {"agree": 2, "disagree": 0, "too_close_to_tell": 1}}, "all methods": {"on_each_member's_sign": {"agree": 3, "disagree": 0}, "on_each_pair's_order": {"agree": 1, "disagree": 0, "too_close_to_tell": 2}}, "HSE06-D3(BJ) against r²SCAN+rVV10": {"on_each_member's_sign": {"agree": 3, "disagree": 0}, "on_each_pair's_order": {"agree": 3, "disagree": 0}, "mean_difference": 0.0533, "mean_absolute_difference_as_percent_of_the_mean_size": 6.4, "mean_absolute_difference_in_changes_between_members_as_percent_of_their_mean_size": 25.0}, "rev-vdW-DF2 against r²SCAN+rVV10": {"on_each_member's_sign": {"agree": 3, "disagree": 0}, "on_each_pair's_order": {"agree": 2, "disagree": 0, "too_close_to_tell": 1}, "mean_difference": -0.00667, "mean_absolute_difference_as_percent_of_the_mean_size": 2.4, "mean_absolute_difference_in_changes_between_members_as_percent_of_their_mean_size": 33.3}, "CCSD(T) on a cluster against r²SCAN+rVV10": {"on_each_member's_sign": {"agree": 3, "disagree": 0}, "on_each_pair's_order": {"agree": 3, "disagree": 0}, "mean_difference": 0.0967, "mean_absolute_difference_as_percent_of_the_mean_size": 11.6, "mean_absolute_difference_in_changes_between_members_as_percent_of_their_mean_size": 8.3}, "RPBE against r²SCAN+rVV10": {"on_each_member's_sign": {"agree": 3, "disagree": 0}, "on_each_pair's_order": {"agree": 2, "disagree": 0, "too_close_to_tell": 1}, "mean_difference": 0.257, "mean_absolute_difference_as_percent_of_the_mean_size": 30.9, "mean_absolute_difference_in_changes_between_members_as_percent_of_their_mean_size": 83.3}, "ωB97M-V on a cluster against r²SCAN+rVV10": {"on_each_member's_sign": {"agree": 3, "disagree": 0}, "on_each_pair's_order": {"agree": 3, "disagree": 0}, "mean_difference": 0.02, "mean_absolute_difference_as_percent_of_the_mean_size": 2.4, "mean_absolute_difference_in_changes_between_members_as_percent_of_their_mean_size": 16.7}}}, {"quantity": "the largest rise on the whole way from the reactants to the products, any desorption included, in eV", "methods_and_checks": ["Plane-wave PAW DFT on slabs in VASP 6.6.1, with no zero-point terms. A learned potential proposed the structures, r²SCAN+rVV10 converged them, and any other method is a single point on those. This sort of step missed our check against measurements. Against 4 measured apparent activation energies, of silanes with silica's OH and of water with Al–CH₃, with zero-point terms added, r²SCAN+rVV10 was off by 0.27 eV on average (31% of their mean size), and too low in 2. On the same structures the error was 0.26 eV (30%) in HSE06-D3(BJ), 0.28 eV (33%) in rev-vdW-DF2, 0.48 eV (56%) in RPBE. Of 5 differences over 0.3 eV between those cases, r²SCAN+rVV10 had the right sign in 3, and was off by 0.45 eV (55%) on average. One reference was measured in supercritical CO₂, and one is our slope through two measured rates. No barrier of a metal precursor, or on a nitride, was checked. As a rough test of energies, one molecule's ligand exchanges in r²SCAN+rVV10 released this share of a whole cycle's measured heat, which includes the film's condensation: 72% for Al₂O₃. These checks, and any counts of repeated searches, are from calculations in our DFT code, another code. On our DFT code's structures for 81 cases, VASP's barriers and energies differed from that code's by a mean 0.016 eV in r²SCAN+rVV10 (1.4% of their mean size), by 0.009 eV or less in HSE06-D3(BJ) and RPBE (under 1%), and by 0.031 eV in rev-vdW-DF2 (3%). In the 38 quickest of 64 cases that were repeated whole, r²SCAN+rVV10's values differed by a median 0.013 eV (1%). But three of those searches ended with another path or site, and had values up to fourfold, or 1.5 eV, apart. RPBE has no dispersion term, so can put a state that dispersion binds, as it does a large adsorbed molecule, far too high. The methods' agreement is therefore also counted without it. A value “on a cluster” is a hybrid's on the slab, corrected to the named method on a cluster that is cut from it, and so isn't independent of that hybrid's."], "members": [{"member": "SiH₃Cl", "r²SCAN+rVV10": 0.77, "CCSD(T) on a cluster": 0.87, "HSE06-D3(BJ)": 0.82, "rev-vdW-DF2": 0.79, "RPBE": 1.06, "ωB97M-V on a cluster": 0.8}, {"member": "SiMeCl₃", "r²SCAN+rVV10": 0.83, "CCSD(T) on a cluster": 0.93, "HSE06-D3(BJ)": 0.87, "rev-vdW-DF2": 0.81, "RPBE": 1.31, "ωB97M-V on a cluster": 0.84}, {"member": "SiMe₂Cl₂", "r²SCAN+rVV10": 0.89, "CCSD(T) on a cluster": 0.98, "HSE06-D3(BJ)": 0.96, "rev-vdW-DF2": 0.87, "RPBE": 1.26, "ωB97M-V on a cluster": 0.91}], "agreement": {"margin": 0.03, "all methods but CCSD(T) on a cluster and RPBE and ωB97M-V on a cluster": {"on_each_member's_sign": {"agree": 3, "disagree": 0}, "on_each_pair's_order": {"agree": 2, "disagree": 0, "too_close_to_tell": 1}}, "all methods": {"on_each_member's_sign": {"agree": 3, "disagree": 0}, "on_each_pair's_order": {"agree": 1, "disagree": 1, "too_close_to_tell": 1}}, "HSE06-D3(BJ) against r²SCAN+rVV10": {"on_each_member's_sign": {"agree": 3, "disagree": 0}, "on_each_pair's_order": {"agree": 3, "disagree": 0}, "mean_difference": 0.0533, "mean_absolute_difference_as_percent_of_the_mean_size": 6.4, "mean_absolute_difference_in_changes_between_members_as_percent_of_their_mean_size": 25.0}, "rev-vdW-DF2 against r²SCAN+rVV10": {"on_each_member's_sign": {"agree": 3, "disagree": 0}, "on_each_pair's_order": {"agree": 2, "disagree": 0, "too_close_to_tell": 1}, "mean_difference": -0.00667, "mean_absolute_difference_as_percent_of_the_mean_size": 2.4, "mean_absolute_difference_in_changes_between_members_as_percent_of_their_mean_size": 33.3}, "CCSD(T) on a cluster against r²SCAN+rVV10": {"on_each_member's_sign": {"agree": 3, "disagree": 0}, "on_each_pair's_order": {"agree": 3, "disagree": 0}, "mean_difference": 0.0967, "mean_absolute_difference_as_percent_of_the_mean_size": 11.6, "mean_absolute_difference_in_changes_between_members_as_percent_of_their_mean_size": 8.3}, "RPBE against r²SCAN+rVV10": {"on_each_member's_sign": {"agree": 3, "disagree": 0}, "on_each_pair's_order": {"agree": 2, "disagree": 1}, "mean_difference": 0.38, "mean_absolute_difference_as_percent_of_the_mean_size": 45.8, "mean_absolute_difference_in_changes_between_members_as_percent_of_their_mean_size": 158.3}, "ωB97M-V on a cluster against r²SCAN+rVV10": {"on_each_member's_sign": {"agree": 3, "disagree": 0}, "on_each_pair's_order": {"agree": 3, "disagree": 0}, "mean_difference": 0.02, "mean_absolute_difference_as_percent_of_the_mean_size": 2.4, "mean_absolute_difference_in_changes_between_members_as_percent_of_their_mean_size": 16.7}}}, {"quantity": "the saddle's energy from the gas, in eV", "methods_and_checks": ["Plane-wave PAW DFT on slabs in VASP 6.6.1, with no zero-point terms. A learned potential proposed the structures, r²SCAN+rVV10 converged them, and any other method is a single point on those. This sort of step missed our check against measurements. Against 4 measured apparent activation energies, of silanes with silica's OH and of water with Al–CH₃, with zero-point terms added, r²SCAN+rVV10 was off by 0.27 eV on average (31% of their mean size), and too low in 2. On the same structures the error was 0.26 eV (30%) in HSE06-D3(BJ), 0.28 eV (33%) in rev-vdW-DF2, 0.48 eV (56%) in RPBE. Of 5 differences over 0.3 eV between those cases, r²SCAN+rVV10 had the right sign in 3, and was off by 0.45 eV (55%) on average. One reference was measured in supercritical CO₂, and one is our slope through two measured rates. No barrier of a metal precursor, or on a nitride, was checked. As a rough test of energies, one molecule's ligand exchanges in r²SCAN+rVV10 released this share of a whole cycle's measured heat, which includes the film's condensation: 72% for Al₂O₃. These checks, and any counts of repeated searches, are from calculations in our DFT code, another code. On our DFT code's structures for 81 cases, VASP's barriers and energies differed from that code's by a mean 0.016 eV in r²SCAN+rVV10 (1.4% of their mean size), by 0.009 eV or less in HSE06-D3(BJ) and RPBE (under 1%), and by 0.031 eV in rev-vdW-DF2 (3%). In the 38 quickest of 64 cases that were repeated whole, r²SCAN+rVV10's values differed by a median 0.013 eV (1%). But three of those searches ended with another path or site, and had values up to fourfold, or 1.5 eV, apart. RPBE has no dispersion term, so can put a state that dispersion binds, as it does a large adsorbed molecule, far too high. The methods' agreement is therefore also counted without it. A value “on a cluster” is a hybrid's on the slab, corrected to the named method on a cluster that is cut from it, and so isn't independent of that hybrid's."], "members": [{"member": "SiH₃Cl", "r²SCAN+rVV10": 0.39, "CCSD(T) on a cluster": 0.46, "HSE06-D3(BJ)": 0.37, "rev-vdW-DF2": 0.43, "RPBE": 1.06, "ωB97M-V on a cluster": 0.38}, {"member": "SiMeCl₃", "r²SCAN+rVV10": 0.33, "CCSD(T) on a cluster": 0.36, "HSE06-D3(BJ)": 0.28, "rev-vdW-DF2": 0.36, "RPBE": 1.31, "ωB97M-V on a cluster": 0.27}, {"member": "SiMe₂Cl₂", "r²SCAN+rVV10": 0.36, "CCSD(T) on a cluster": 0.37, "HSE06-D3(BJ)": 0.32, "rev-vdW-DF2": 0.38, "RPBE": 1.26, "ωB97M-V on a cluster": 0.29}], "agreement": {"margin": 0.03, "all methods but CCSD(T) on a cluster and RPBE and ωB97M-V on a cluster": {"on_each_member's_sign": {"agree": 3, "disagree": 0}, "on_each_pair's_order": {"agree": 1, "disagree": 0, "too_close_to_tell": 2}}, "all methods": {"on_each_member's_sign": {"agree": 3, "disagree": 0}, "on_each_pair's_order": {"agree": 0, "disagree": 3}}, "HSE06-D3(BJ) against r²SCAN+rVV10": {"on_each_member's_sign": {"agree": 3, "disagree": 0}, "on_each_pair's_order": {"agree": 1, "disagree": 0, "too_close_to_tell": 2}, "mean_difference": -0.0367, "mean_absolute_difference_as_percent_of_the_mean_size": 10.2, "mean_absolute_difference_in_changes_between_members_as_percent_of_their_mean_size": 50.0}, "rev-vdW-DF2 against r²SCAN+rVV10": {"on_each_member's_sign": {"agree": 3, "disagree": 0}, "on_each_pair's_order": {"agree": 1, "disagree": 0, "too_close_to_tell": 2}, "mean_difference": 0.03, "mean_absolute_difference_as_percent_of_the_mean_size": 8.3, "mean_absolute_difference_in_changes_between_members_as_percent_of_their_mean_size": 33.3}, "CCSD(T) on a cluster against r²SCAN+rVV10": {"on_each_member's_sign": {"agree": 3, "disagree": 0}, "on_each_pair's_order": {"agree": 1, "disagree": 0, "too_close_to_tell": 2}, "mean_difference": 0.0367, "mean_absolute_difference_as_percent_of_the_mean_size": 10.2, "mean_absolute_difference_in_changes_between_members_as_percent_of_their_mean_size": 100.0}, "RPBE against r²SCAN+rVV10": {"on_each_member's_sign": {"agree": 3, "disagree": 0}, "on_each_pair's_order": {"agree": 0, "disagree": 1, "too_close_to_tell": 2}, "mean_difference": 0.85, "mean_absolute_difference_as_percent_of_the_mean_size": 236.1, "mean_absolute_difference_in_changes_between_members_as_percent_of_their_mean_size": 516.7}, "ωB97M-V on a cluster against r²SCAN+rVV10": {"on_each_member's_sign": {"agree": 3, "disagree": 0}, "on_each_pair's_order": {"agree": 1, "disagree": 0, "too_close_to_tell": 2}, "mean_difference": -0.0467, "mean_absolute_difference_as_percent_of_the_mean_size": 13.0, "mean_absolute_difference_in_changes_between_members_as_percent_of_their_mean_size": 100.0}}}, {"quantity": "the adsorption energy, in eV", "methods_and_checks": ["Plane-wave PAW DFT on slabs in VASP 6.6.1, with no zero-point terms. A learned potential proposed the structures, r²SCAN+rVV10 converged them, and any other method is a single point on those. This sort of step missed our check against measurements. Against 4 measured apparent activation energies, of silanes with silica's OH and of water with Al–CH₃, with zero-point terms added, r²SCAN+rVV10 was off by 0.27 eV on average (31% of their mean size), and too low in 2. On the same structures the error was 0.26 eV (30%) in HSE06-D3(BJ), 0.28 eV (33%) in rev-vdW-DF2, 0.48 eV (56%) in RPBE. Of 5 differences over 0.3 eV between those cases, r²SCAN+rVV10 had the right sign in 3, and was off by 0.45 eV (55%) on average. One reference was measured in supercritical CO₂, and one is our slope through two measured rates. No barrier of a metal precursor, or on a nitride, was checked. As a rough test of energies, one molecule's ligand exchanges in r²SCAN+rVV10 released this share of a whole cycle's measured heat, which includes the film's condensation: 72% for Al₂O₃. These checks, and any counts of repeated searches, are from calculations in our DFT code, another code. On our DFT code's structures for 81 cases, VASP's barriers and energies differed from that code's by a mean 0.016 eV in r²SCAN+rVV10 (1.4% of their mean size), by 0.009 eV or less in HSE06-D3(BJ) and RPBE (under 1%), and by 0.031 eV in rev-vdW-DF2 (3%). In the 38 quickest of 64 cases that were repeated whole, r²SCAN+rVV10's values differed by a median 0.013 eV (1%). But three of those searches ended with another path or site, and had values up to fourfold, or 1.5 eV, apart. RPBE has no dispersion term, so can put a state that dispersion binds, as it does a large adsorbed molecule, far too high. The methods' agreement is therefore also counted without it. A value “on a cluster” is a hybrid's on the slab, corrected to the named method on a cluster that is cut from it, and so isn't independent of that hybrid's."], "members": [{"member": "SiH₃Cl", "r²SCAN+rVV10": -0.38, "CCSD(T) on a cluster": -0.41, "HSE06-D3(BJ)": -0.45, "rev-vdW-DF2": -0.36, "RPBE": 0.07, "ωB97M-V on a cluster": -0.42}, {"member": "SiMeCl₃", "r²SCAN+rVV10": -0.5, "CCSD(T) on a cluster": -0.57, "HSE06-D3(BJ)": -0.59, "rev-vdW-DF2": -0.45, "RPBE": 0.15, "ωB97M-V on a cluster": -0.58}, {"member": "SiMe₂Cl₂", "r²SCAN+rVV10": -0.54, "CCSD(T) on a cluster": -0.61, "HSE06-D3(BJ)": -0.64, "rev-vdW-DF2": -0.5, "RPBE": 0.14, "ωB97M-V on a cluster": -0.63}], "agreement": {"margin": 0.03, "all methods but CCSD(T) on a cluster and RPBE and ωB97M-V on a cluster": {"on_each_member's_sign": {"agree": 3, "disagree": 0}, "on_each_pair's_order": {"agree": 3, "disagree": 0}}, "all methods": {"on_each_member's_sign": {"agree": 0, "disagree": 3}, "on_each_pair's_order": {"agree": 0, "disagree": 2, "too_close_to_tell": 1}}, "HSE06-D3(BJ) against r²SCAN+rVV10": {"on_each_member's_sign": {"agree": 3, "disagree": 0}, "on_each_pair's_order": {"agree": 3, "disagree": 0}, "mean_difference": -0.0867, "mean_absolute_difference_as_percent_of_the_mean_size": 18.3, "mean_absolute_difference_in_changes_between_members_as_percent_of_their_mean_size": 18.7}, "rev-vdW-DF2 against r²SCAN+rVV10": {"on_each_member's_sign": {"agree": 3, "disagree": 0}, "on_each_pair's_order": {"agree": 3, "disagree": 0}, "mean_difference": 0.0367, "mean_absolute_difference_as_percent_of_the_mean_size": 7.7, "mean_absolute_difference_in_changes_between_members_as_percent_of_their_mean_size": 18.7}, "CCSD(T) on a cluster against r²SCAN+rVV10": {"on_each_member's_sign": {"agree": 3, "disagree": 0}, "on_each_pair's_order": {"agree": 3, "disagree": 0}, "mean_difference": -0.0567, "mean_absolute_difference_as_percent_of_the_mean_size": 12.0, "mean_absolute_difference_in_changes_between_members_as_percent_of_their_mean_size": 25.0}, "RPBE against r²SCAN+rVV10": {"on_each_member's_sign": {"agree": 0, "disagree": 3}, "on_each_pair's_order": {"agree": 0, "disagree": 2, "too_close_to_tell": 1}, "mean_difference": 0.593, "mean_absolute_difference_as_percent_of_the_mean_size": 125.4, "mean_absolute_difference_in_changes_between_members_as_percent_of_their_mean_size": 143.8}, "ωB97M-V on a cluster against r²SCAN+rVV10": {"on_each_member's_sign": {"agree": 3, "disagree": 0}, "on_each_pair's_order": {"agree": 3, "disagree": 0}, "mean_difference": -0.07, "mean_absolute_difference_as_percent_of_the_mean_size": 14.8, "mean_absolute_difference_in_changes_between_members_as_percent_of_their_mean_size": 31.2}}}, {"quantity": "the reaction energy, in eV", "methods_and_checks": ["Plane-wave PAW DFT on slabs in VASP 6.6.1, with no zero-point terms. A learned potential proposed the structures, r²SCAN+rVV10 converged them, and any other method is a single point on those. This sort of step missed our check against measurements. Against 4 measured apparent activation energies, of silanes with silica's OH and of water with Al–CH₃, with zero-point terms added, r²SCAN+rVV10 was off by 0.27 eV on average (31% of their mean size), and too low in 2. On the same structures the error was 0.26 eV (30%) in HSE06-D3(BJ), 0.28 eV (33%) in rev-vdW-DF2, 0.48 eV (56%) in RPBE. Of 5 differences over 0.3 eV between those cases, r²SCAN+rVV10 had the right sign in 3, and was off by 0.45 eV (55%) on average. One reference was measured in supercritical CO₂, and one is our slope through two measured rates. No barrier of a metal precursor, or on a nitride, was checked. As a rough test of energies, one molecule's ligand exchanges in r²SCAN+rVV10 released this share of a whole cycle's measured heat, which includes the film's condensation: 72% for Al₂O₃. These checks, and any counts of repeated searches, are from calculations in our DFT code, another code. On our DFT code's structures for 81 cases, VASP's barriers and energies differed from that code's by a mean 0.016 eV in r²SCAN+rVV10 (1.4% of their mean size), by 0.009 eV or less in HSE06-D3(BJ) and RPBE (under 1%), and by 0.031 eV in rev-vdW-DF2 (3%). In the 38 quickest of 64 cases that were repeated whole, r²SCAN+rVV10's values differed by a median 0.013 eV (1%). But three of those searches ended with another path or site, and had values up to fourfold, or 1.5 eV, apart. RPBE has no dispersion term, so can put a state that dispersion binds, as it does a large adsorbed molecule, far too high. The methods' agreement is therefore also counted without it. A value “on a cluster” is a hybrid's on the slab, corrected to the named method on a cluster that is cut from it, and so isn't independent of that hybrid's."], "members": [{"member": "SiH₃Cl", "r²SCAN+rVV10": -0.14, "HSE06-D3(BJ)": -0.18, "rev-vdW-DF2": -0.12, "RPBE": 0.09}, {"member": "SiMeCl₃", "r²SCAN+rVV10": -0.53, "HSE06-D3(BJ)": -0.64, "rev-vdW-DF2": -0.47, "RPBE": -0.07}, {"member": "SiMe₂Cl₂", "r²SCAN+rVV10": -0.5, "HSE06-D3(BJ)": -0.6, "rev-vdW-DF2": -0.46, "RPBE": -0.03}], "agreement": {"margin": 0.03, "all methods but RPBE": {"on_each_member's_sign": {"agree": 3, "disagree": 0}, "on_each_pair's_order": {"agree": 2, "disagree": 0, "too_close_to_tell": 1}}, "all methods": {"on_each_member's_sign": {"agree": 1, "disagree": 1, "too_close_to_tell": 1}, "on_each_pair's_order": {"agree": 2, "disagree": 0, "too_close_to_tell": 1}}, "HSE06-D3(BJ) against r²SCAN+rVV10": {"on_each_member's_sign": {"agree": 3, "disagree": 0}, "on_each_pair's_order": {"agree": 2, "disagree": 0, "too_close_to_tell": 1}, "mean_difference": -0.0833, "mean_absolute_difference_as_percent_of_the_mean_size": 21.4, "mean_absolute_difference_in_changes_between_members_as_percent_of_their_mean_size": 17.9}, "rev-vdW-DF2 against r²SCAN+rVV10": {"on_each_member's_sign": {"agree": 3, "disagree": 0}, "on_each_pair's_order": {"agree": 2, "disagree": 0, "too_close_to_tell": 1}, "mean_difference": 0.04, "mean_absolute_difference_as_percent_of_the_mean_size": 10.3, "mean_absolute_difference_in_changes_between_members_as_percent_of_their_mean_size": 10.3}, "RPBE against r²SCAN+rVV10": {"on_each_member's_sign": {"agree": 1, "disagree": 1, "too_close_to_tell": 1}, "on_each_pair's_order": {"agree": 2, "disagree": 0, "too_close_to_tell": 1}, "mean_difference": 0.387, "mean_absolute_difference_as_percent_of_the_mean_size": 99.1, "mean_absolute_difference_in_changes_between_members_as_percent_of_their_mean_size": 61.5}}}]}